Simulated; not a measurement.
{"formula": "LiInPaCl6", "space_group": "P-31c", "property": "relaxed structure and formation energy", "method": {"name": "r²SCAN+rVV10", "program": "dft", "known_error": "On compounds of Pa to Cm in our tests, with or without rVV10, it missed over 50 measured formation enthalpies by 0.07 to 0.08 eV per atom and 147 volumes by 2.2% on average. Its competing phases and elements may have used any of our builds. Put on one zero, their energies agreed within 0.13 meV per atom in nine of ten, but about one magnetic run in fifty ended in another state."}, "notes": ["A learned potential took the relaxation's first steps, and DFT finished it. No distortion of lower symmetry was looked for, except any that an order of spins or orbitals brings, so the crystal may be unstable against one.", "The values with spin–orbit coupling rest on a further run, with no atom moved and the spins started along c. All the others leave it out. With Pa to Cm we haven't tested the coupling's effect on the formation energy against measurement, and it can differ much between functionals and between programs.", "The hull is built from a list of measured and predicted phases of these elements, in the same method. Most of those were relaxed by a learned potential and then loosely by DFT, which in a few left the potential's cell as it was.", "In our tests the cohesive energies of Th to Cm missed by up to 1 eV per atom.", "The formation energy is relative to bcc Li, fcc In, tetragonal Pa and Cl₂ molecules.", "Our list of phases has no other structure of this formula, so none was compared.", "Few compounds of Pa have been made, so a missing competing phase is likelier than usual.", "A partly filled 5f shell has several states in r²SCAN, and a calculation can end in one that is up to 0.1 eV per atom above the lowest, with another gap and another ranking of the magnetic orders.", "The moments on protactinium are the spins alone, without the orbital moment, which opposes the spin and is usually as large or larger. The real moments on protactinium, and their order, may be quite different, or they may vanish.", "Protactinium has no stable isotope, so this crystal is radioactive.", "With spin–orbit coupling a gap in r²SCAN+rVV10 is usually too narrow, so it needn't be nearer the real one than the gap without.", "r²SCAN+rVV10 can choose the wrong magnetic order, or give one to a crystal that really has none."], "caution": "Some of these results are doubtful; see the notes after them.", "structure": {"cell": {"a": 6.752, "c": 13.514}, "sites": [["Li", "2c", "1/3", "2/3", 0.25], ["In", "2b", 0, 0, 0], ["Pa", "2d", "2/3", "1/3", 0.25], ["Cl", "12i", 0.0085, 0.3727, 0.1389]], "relaxed_in": "r²SCAN+rVV10", "before_relaxation": {"source": "a calculated one from the Alexandria database", "space_group": "P-31c", "cell": {"a": 6.855, "c": 14.116}, "sites": [["Li", "2c", "1/3", "2/3", 0.25], ["In", "2b", 0, 0, 0], ["Pa", "2d", "2/3", "1/3", 0.25], ["Cl", "12i", 0.0033, 0.3685, 0.1436]]}}, "values": {"formation_energy_eV_per_atom": -1.95, "energy_above_hull_meV_per_atom": 22, "cohesive_energy_eV_per_atom": 4.06, "band_gap_eV": 1.3, "gap_is_direct": false, "least_direct_gap_eV": 1.31, "density_g_per_cm3": 3.52, "volume_Å3_per_atom": 29.64, "magnetic_order": "ferromagnetic", "kind_of_order_is_decided_in_this_method": false, "net_moment_μB_per_formula_unit": 1.0, "formation_energy_with_spin_orbit_eV_per_atom": -1.946, "band_gap_with_spin_orbit_eV": 1.02, "dimensions_of_bonding": 3, "is_polar": false, "nearest_neighbours_Å": {"Li–Cl": 2.58, "Pa–Cl": 2.65, "In–Cl": 3.12}, "neighbours": {"Li": "6 Cl at 2.58 Å [LiCl₆ octahedron, angles 85 to 96°]", "In": "6 Cl at 3.12 Å [InCl₆ octahedron]", "Pa": "6 Cl at 2.65 Å [PaCl₆ octahedron, angles 82 to 96°]", "Cl": "1 Li at 2.58 Å, 1 Pa at 2.65 Å and 1 In at 3.12 Å"}, "shortest_distances_of_other_pairs_Å": {"Li–Pa": 3.9}, "lowest_mixture_of_other_formulas": [{"formula": "PaCl4", "space_group": "I4_1/amd", "share_of_atoms": 0.556, "formation_energy_eV_per_atom": -2.295, "structure_is_from": "the Materials Project"}, {"formula": "LiCl", "space_group": "Fm-3m", "share_of_atoms": 0.222, "formation_energy_eV_per_atom": -2.126, "structure_is_from": "the Materials Project"}, {"formula": "In7Cl9", "space_group": "Pa-3", "share_of_atoms": 0.198, "formation_energy_eV_per_atom": -1.137, "structure_is_from": "the Materials Project"}, {"formula": "In", "share_of_atoms": 0.025}], "energy_above_that_mixture_meV_per_atom": 22}, "notes_on_the_results": {"notes": ["The lowest orders that were compared lie within 1 meV per magnetic atom of each other, so in this method the crystal would order only below about 10 K, if at all, unless other pairs of spins couple more strongly.", "Through its 6 Cl, Li shares edges with 3 Pa, and corners with 6 In. Through its 6 Cl, In shares corners with 6 Li and 6 Pa. Through its 6 Cl, Pa shares edges with 3 Li, and corners with 6 In.", "The magnetic order is undecided, since the lowest states are too close to rank with confidence.", "The band gap is indirect, from Γ to a point near k = (0.33, 0.33, 0.33). Both edges of the gap belong to the majority spin. The least direct gap within one spin lies at a point near k = (0.33, 0.28, 0.33). r²SCAN puts the filled 5f levels of protactinium too high and the empty ones too low, so the real gap may be much wider than r²SCAN's, as it was by 1.5 to 2 eV in our tests of three dioxides. Here k is in the reciprocal axes of the conventional cell."]}, "run_times": {"relaxation_and_ground_state": ["The learned potential PET-MAD, first guess at the structure, which DFT may not use (18 atoms): 10 s on 4 vCPUs (AMD EPYC).", "r²SCAN+rVV10 single point, 6 runs (18 atoms): from 9 s (12 k-points, light settings) to 42 s (32 k-points, spin-polarised) on 4 vCPUs, summing to 2.1 min.", "r²SCAN+rVV10 single point, 4 runs (36 atoms, spin-polarised, light settings): from 9 s (9 k-points) to 26 s (16 k-points) on 16 vCPUs, summing to 57 s.", "r²SCAN+rVV10 relaxation, 3 runs (18 atoms, spin-polarised): from 14 s (75 k-points, 2 steps) to 24 s (32 k-points, 7 steps) on 16 vCPUs (AMD EPYC), summing to 57 s.", "r²SCAN+rVV10 single point with band energies, 3 runs (18 atoms, spin-polarised): from 14 s (75 k-points, bands at 10 k-points) to 17 s (75 k-points, bands at 29 k-points) on 16 vCPUs, summing to 45 s.", "r²SCAN+rVV10+SOC single point with band energies, 2 runs (18 atoms, 12 k-points): 22 s (with a search for the band edges over many further k-points) and 24 s (bands at 13 k-points) on 16 vCPUs (AMD EPYC).", "Together these used 64 vCPU-minutes."]}}